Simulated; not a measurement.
{"formula": "Cu3Ag5", "space_group": "P4mm", "property": "optical response and colour of a metal", "method": {"name": "r²SCAN", "program": "dft", "known_error": "In our tests on 21 metals, its reflectance near 633 nm missed the measured one by 4 percentage points in the median, but by 19 to 28 in copper, TiN and AuAl₂, and in an earlier test by 38 in VN."}, "notes": ["The spectrum is that of independent particles, without local fields or spin–orbit coupling. The free electrons' damping isn't calculated, but taken as 0.1 eV. The transitions between bands are smeared by 0.1 eV, and their lifetimes, which would smooth peaks and dips, are left out.", "A reflectance is a flat surface's at normal incidence, and the colour is that of its mirror reflection in daylight. They and ε are means over polarisations. The film is free-standing and has that mean ε, and the sunlight is AM1.5G. The sphere is far smaller than the wavelength, and a value for a range is a mean over photon energy.", "r²SCAN puts the filled d bands of Cu and Ag too high, so any transitions from them begin too low, in a true metal by some tenths of an eV.", "The lowest plasmon is taken as the first energy at which ε₁ rises through zero with an ε₂ under 2, or under 5 if that zero is sharp."], "values": {"unscreened_plasma_energy_of_free_electrons_eV": 8.54, "least_unscreened_plasma_energy_over_polarisations_eV": 8.11, "polarisation_of_plasmon_and_onset": "none, as they are those of the mean ε", "lowest_plasmon_eV": null, "interband_onset_eV": null, "reflectance_percent": {"450 nm": 62, "550 nm": 79, "633 nm": 90, "650 nm": 91}, "permittivity_at_633_nm": {"ε1": -14, "ε2": 3.1}, "interband_ε2": {"0.5 eV": 31, "0.75 eV": 14, "1 eV": 4.6, "1.25 eV": 2.0, "1.5 eV": 1.1, "2 eV": 2.3, "3 eV": 4.2, "5 eV": 4.1}, "plasmonic_quality_−ε1/ε2_at_633_nm": 4.6, "colour_CIELAB": {"L*": 91, "a*": 2, "b*": 14, "C*": 14}, "sunlight_absorbed_by_an_opaque_piece_percent": 14, "daylight_through_a_10_nm_film_percent": 52, "width_of_hyperbolic_range_eV": 0.0, "absorption_of_a_small_sphere_in_water_um2_per_um3": {"400 to 700 nm": 35, "700 to 1350 nm": 0.6}, "mean_interband_ε2_from_800_to_2500_nm": 8.4}, "structure": {"cell": {"a": 2.859, "c": 14.78}, "sites": [["Cu", "1a", 0, 0, 0], ["Cu", "1a", 0, 0, 0.2398], ["Cu", "1b", 0.5, 0.5, 0.3345], ["Ag", "1a", 0, 0, 0.4546], ["Ag", "1a", 0, 0, 0.7384], ["Ag", "1b", 0.5, 0.5, 0.1197], ["Ag", "1b", 0.5, 0.5, 0.5967], ["Ag", "1b", 0.5, 0.5, 0.8804]], "relaxed_in": "r²SCAN", "starting_structure": "a calculated one from the Open Quantum Materials Database"}, "ground_state": {"method": "r²SCAN", "program": "dft", "energy_above_hull_meV_per_atom": 71, "magnetic_order": "none"}, "notes_on_the_results": {"notes": ["The free electrons' plasma energy is 8.54 eV (8.7 across c and 8.1 along c). The mean ε₁ first rises through zero at 3.89 eV, but with an ε₂ of 4.8 that is too damped to count as a plasmon. With such a loss a zero counts only if its width is under a fifth of its energy, and this one's width is more than that energy. The mean ε has no plasmon up to 24 eV.", "Up to 8 eV, the mean ε₂ of the transitions between bands has a local peak of 5.8 at 4.2 eV. It is already over 1 at 0.3 eV, the lowest energy that is looked at, so no onset is given.", "Between 0.5 and 5 eV, a small sphere of it in water absorbs with its most prominent peak at 3.31 eV, where its cross-section for each volume is 87 μm² per μm³ and ε is −2.5 + 3.7i for the polarisation that absorbs most. The sphere's plasmon needs ε₁ near −3.5 and a small ε₂.", "From 3.87 eV to 3.98 eV, ε₁ is negative for one polarisation and positive for another. But to count as hyperbolic it has to be larger in size than ε₂ in both, and no such range is 0.05 eV wide. Within that stretch it comes nearest at 3.90 eV, where ε is 0.07 + 4.9i across c and −0.08 + 4.8i along c.", "The remaining notes are on the crystal's structure and ground state.", "Another structure of this formula, one from OQMD in space group P4/mmm, lies 25 meV per atom below the crystal."]}, "run_times": {"this_property": ["r²SCAN single point with independent-particle optics (8 atoms, 484 k-points, 242-point k-mesh for the optics, 118 bands, k·p interpolation between the k-points): 2.4 min on 4 vCPUs (Intel Xeon)."]}}